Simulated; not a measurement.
{"formula": "V2In", "space_group": "I4/mmm", "property": "magnetic ordering temperature, exchange couplings and magnons", "method": {"name": "r²SCAN linear response, with a classical Monte Carlo", "program": "The DFT code and UppASD 6.0.2"}, "notes": ["The spins are turned slightly, with all the electrons free to relax, and the energy is mapped on E = −Σ J e·e over pairs of unit vectors, so a positive J favours parallel spins.", "The model leaves out anisotropy, which can hold a collinear order against a small gain.", "The Curie–Weiss temperature is much rougher than an ordering temperature, and can have the wrong sign where couplings compete.", "A coupling's neighbours are the number of such pairs that an atom of its first site has, on average.", "The remaining notes are on the crystal's structure and ground state.", "r²SCAN can give a metal moments that are too large, or that the real one lacks, and can choose the wrong order."], "caution": "Some of these results are doubtful; see the notes after them.", "structure": {"cell": {"a": 3.242, "c": 9.335}, "sites": [["V", "4e", 0, 0, 0.3128], ["In", "2a", 0, 0, 0]], "relaxed_in": "r²SCAN", "starting_structure": "a calculated one from the Alexandria database"}, "values": {"neel_temperature_K": null, "mean_field_temperature_K": null, "curie_weiss_temperature_K": -800, "model_keeps_the_order": false, "magnon_bandwidth_meV": null, "mean_spins_with_what_they_induce_μB": {"V": 1.52}, "chief_couplings": [{"pair": "V–V", "distance_Å": 2.58, "neighbours": 4, "spins": "opposed", "J_meV": -45.4}, {"pair": "V–V", "distance_Å": 3.24, "neighbours": 4, "spins": "parallel", "J_meV": -1.1}, {"pair": "V–V", "distance_Å": 3.49, "neighbours": 1, "spins": "opposed", "J_meV": -2.3}, {"pair": "V–V", "distance_Å": 4.58, "neighbours": 4, "spins": "parallel", "J_meV": -9.9}, {"pair": "V–V", "distance_Å": 5.2, "neighbours": 8, "spins": "parallel", "J_meV": 2.6}, {"pair": "V–V", "distance_Å": 5.26, "neighbours": 8, "spins": "opposed", "J_meV": 7.3}, {"pair": "V–V", "distance_Å": 5.76, "neighbours": 4, "spins": "opposed", "J_meV": -9.4}, {"pair": "V–V", "distance_Å": 7.25, "neighbours": 8, "spins": "parallel", "J_meV": -4.7}]}, "ground_state": {"method": "r²SCAN", "program": "dft", "energy_above_hull_meV_per_atom": null, "magnetic_order": "antiferromagnetic"}, "notes_on_the_results": {"notes": ["The state that began with all its spins parallel has lost its moments, and lies 19 meV per spin above this order in r²SCAN, which is far less than parallel spins do in the model. So its spins don't follow the model, and none of these values can be relied on.", "In this calculation it is a metal.", "All of one atom's couplings add up to: V +90.5 meV. In such a sum each counts as positive where it favours this order. The model fades them out between 12 and 24 Å, and each sum is of the faded ones, though the chief couplings are given whole. In the model, parallel spins lie 149 meV per spin above this order, with the structure held.", "Cooled in UppASD, the model ends in a spiral or canted state, 46 meV per spin below this order. That gain is 50.7% of the cooled state's energy. In that state the V–V pairs at 5.26 Å that are opposed in this order have a mean cosine of 0.00, and the V–V pairs at 7.25 Å that are parallel in this order have a mean cosine of −0.50.", "In a classical Monte Carlo (UppASD) the cooled state orders at 387 K, against 706 K in mean field. Since that state isn't the collinear order that was calculated, neither of its temperatures is given as a value. Couplings from small turns may not hold so far from the calculated order, so they suggest only that turning some spins would lower it.", "The response is on a k-mesh of 1,944 points, with a smearing of 0.1 eV.", "A metal's distant couplings converge slowly. In our test on 142 metals of up to 16 atoms, by the force theorem, a k-mesh 1.5 times as fine, with the couplings faded out by 36 Å, changed the mean-field temperature by a median 1%. It changed those stiffnesses and magnon speeds that we would give as values by a median 3%, and one in ten by over 14%, and it reversed the order's stability against small turns in 9 of the metals.", "The remaining notes are on the crystal's structure and ground state.", "The energy above the hull isn't given, since it didn't pass our checks."]}, "run_times": {"this_property": ["r²SCAN single point (3 atoms, 288 k-points, spin-polarised, light settings): 6 s on 4 vCPUs (AMD EPYC).", "r²SCAN single point with exchange couplings (3 atoms, 1,944 k-points, spin-polarised): 7.5 min on 4 vCPUs (Intel Xeon).", "UppASD, classical Heisenberg Monte Carlo temperature scan with the model's ground state (2 spins and 2,357 couplings per cell, supercells of some thousands of spins): 14 min on 4 vCPUs (AMD EPYC).", "Together these used 87 vCPU-minutes."]}}